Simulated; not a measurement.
{"formula": "Ca3O2(AsO4)", "space_group": "Cmc2_1", "property": "relaxed structure and formation energy", "method": {"name": "r²SCAN", "program": "dft", "known_error": "On oxides and halides in our tests, it missed measured formation enthalpies by 0.07 eV per atom and volumes by 1% on average. Its competing phases and elements may have used any of our builds. Put on one zero, their energies agreed within 0.13 meV per atom in nine of ten, but about one magnetic run in fifty ended in another state."}, "notes": ["A learned potential took the relaxation's first steps, and DFT finished it. No distortion of lower symmetry was looked for, except any that an order of spins or orbitals brings, so the crystal may be unstable against one.", "The hull is built from a list of measured and predicted phases of these elements, in the same method. Most of those were relaxed by a learned potential and then loosely by DFT, which in a few left the potential's cell as it was.", "A label such as Ca1 counts that element's sites, in the structure's order.", "The formation energy is relative to fcc Ca, black As (not its usual form) and O₂ molecules.", "Our list of phases has no other structure of this formula, so none was compared.", "Its gap is called direct or indirect in the zone of the magnetic cell, which is twice as large as the crystal's primitive cell and folds its bands.", "Where the moments lie on non-metals, the gap in r²SCAN can be far narrower than a hybrid functional's.", "r²SCAN can choose the wrong magnetic order, or give one to a crystal that really has none."], "caution": "Some of these results are doubtful; see the notes after them.", "structure": {"cell": {"a": 9.327, "b": 11.741, "c": 5.156}, "sites": [["Ca", "4a", 0, 0.1008, 0], ["Ca", "8b", 0.195, 0.3931, 0.0358], ["As", "4a", 0, 0.3054, 0.5805], ["O", "4a", 0, 0.2943, 0.2533], ["O", "4a", 0, 0.4415, 0.692], ["O", "8b", 0.1449, 0.2423, 0.7167], ["O", "8b", 0.1625, 0.0104, 0.2698]], "relaxed_in": "r²SCAN", "before_relaxation": {"source": "a calculated one from the Alexandria database", "space_group": "Cmc2_1", "cell": {"a": 9.468, "b": 11.992, "c": 5.172}, "sites": [["Ca", "4a", 0, 0.0995, 0], ["Ca", "8b", 0.1967, 0.3923, 0.033], ["As", "4a", 0, 0.3047, 0.5807], ["O", "4a", 0, 0.2951, 0.2481], ["O", "4a", 0, 0.4395, 0.6989], ["O", "8b", 0.1455, 0.2412, 0.7173], ["O", "8b", 0.1625, 0.0087, 0.269]]}}, "values": {"formation_energy_eV_per_atom": -2.525, "energy_above_hull_meV_per_atom": 72, "cohesive_energy_eV_per_atom": 5.14, "band_gap_eV": 1.38, "gap_is_direct": false, "least_direct_gap_eV": 1.4, "density_g_per_cm3": 3.42, "volume_Å3_per_atom": 14.12, "magnetic_order": "antiferromagnetic", "kind_of_order_is_decided_in_this_method": true, "net_moment_μB_per_formula_unit": 0.0, "dimensions_of_bonding": 3, "is_polar": true, "nearest_neighbours_Å": {"As–O": 1.69, "Ca–O": 2.22}, "neighbours": {"Ca1 and Ca2": "7 O at 2.22 to 2.78 Å", "As": "4 O (3 at 1.69 and 1 at 1.70 Å) [AsO₄ tetrahedron, angles 106 to 114°]", "O1 and O3": "1 As at 1.69 Å and 3 Ca at 2.37 to 2.62 Å", "O2": "1 As at 1.70 Å and 4 Ca (2 at 2.60 and 2 at 2.78 Å)", "O4": "4 Ca at 2.22 to 2.33 Å"}, "shortest_distances_of_other_pairs_Å": {"Ca–Ca": 3.5}, "lowest_mixture_of_other_formulas": [{"formula": "Ca5(AsO4)3(O2)", "space_group": "P6_3/m", "share_of_atoms": 0.733, "formation_energy_eV_per_atom": -2.371, "structure_is_from": "the Materials Project"}, {"formula": "CaO", "space_group": "Fm-3m", "share_of_atoms": 0.267, "formation_energy_eV_per_atom": -3.219, "structure_is_from": "the Materials Project"}], "energy_above_that_mixture_meV_per_atom": 72}, "notes_on_the_results": {"notes": ["Through its 7 O, Ca1 shares edges with 8 Ca and 1 As, and corners with 2 Ca and 1 As. Through its 7 O, Ca2 shares a face with 1 Ca, edges with 5 Ca and 1 As, and corners with 5 Ca and 3 As. Through its 4 O, As shares edges with 3 Ca, and corners with 7 Ca.", "The relaxed crystal is itself among the listed phases, one from Alexandria.", "In its magnetic order, a distortion strains the crystal by up to 0.4% and shifts atoms by up to 0.06 Å, which is averaged out in the structure that is given."]}, "run_times": {"relaxation_and_ground_state": ["The learned potential PET-MAD, first guess at the structure, which DFT may not use (20 atoms): 14 s on 4 vCPUs (AMD EPYC).", "r²SCAN single point, 3 runs (20 atoms): from 14 s (72 k-points, light settings) to 33 s (72 k-points, spin-polarised, light settings) on 4 vCPUs (AMD EPYC), summing to 76 s.", "r²SCAN single point, 20 runs (spin-polarised): from 12 s (20 atoms, 72 k-points, light settings) to 37 s (40 atoms, 54 k-points, light settings) on 16 vCPUs (AMD EPYC), summing to 7.0 min.", "r²SCAN relaxation, 4 runs (spin-polarised): from 24 s (20 atoms, 72 k-points, 6 steps) to 81 s (40 atoms, 45 k-points, 8 steps) on 16 vCPUs (AMD EPYC), summing to 3.5 min.", "r²SCAN single point (20 atoms, 72 k-points, spin-polarised, light settings): 60 s on 16 vCPUs (AMD EPYC).", "r²SCAN single point with band energies, 2 runs (40 atoms, 72 k-points, spin-polarised): 66 s (bands at 21 k-points) and 1.7 min (bands at 56 k-points) on 16 vCPUs (AMD EPYC).", "Together these used 3.9 vCPU-hours."]}}